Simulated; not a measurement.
{"material": "amorphous Zr₀.₆Sc₀.₄O₁.₈ on 4H-SiC", "family": "amorphous insulators on GaN and silicon carbide", "design": {"channel": "4H-SiC", "host": "Zr", "guest": "Sc", "share": 0.4, "nitrogen": 0}, "what": "band alignment of amorphous Zr₀.₆Sc₀.₄O₁.₈ on 4H-SiC(0001)", "method": "The line-up is the mean of 10 stacks in r²SCAN, and the insulator's edges are the median of 6 vibrating cells in dielectric-dependent PBE0. All were quenched with the learned potential PET-MAD. The channel's edges are HSE06's, with spin–orbit coupling. The code is our DFT code, but for the channel's lattice and spin–orbit shift and the permittivity, which are VASP's. The interfaces are abrupt, with no interlayer. A stack has a gap if r²SCAN gives it over 0.3 eV at its one k-point. The others are averaged in, and the barriers are unsound if they are the majority. The optical permittivity is from r²SCAN in VASP.", "check_against_measurements": {"summary": "Barriers for holes were compared with 18 photoemission values from three groups, mostly of simple oxides on GaN. A change of insulator within one group's values was 0.63 eV off, against 1.03 eV for predicting no change, but among the metal oxides alone it was hardly better than predicting no change. Barriers for electrons failed the same check (1.6 eV off, no better than no change), and oxynitrides, the interface's own dipole and the other properties are unchecked.", "properties": {"barrier for holes": {"bar": "missed, with an error in a change of 0.63 eV, where 0.5 was allowed and predicting no change gives 1.03", "least_change_taken_as_resolved": "0.65 eV"}}, "failed": {"barrier for electrons": "an error in a change of 1.63 eV, against a bar of 0.50 and 1.60 for predicting no change"}}, "known_limit": "Against 12 measured cases on GaN and SiC, ten of this method's conduction edges were within about 0.8 eV, as often high as low. MgO's was about 3 eV too low, and that of an oxide of Al and Ti 1.5 eV too high. So a change in the barrier for electrons between insulators was no better than predicting none.", "caveats": ["By our own rule, a cell is partly crystallised if its cations' strongest Bragg peak is over half a perfect crystal's. Glassy ones have 0.15 to 0.4 of it, and some lie between.", "The hybrid's gaps of these glasses can miss those of real films by about 2 eV either way. Silica's is 9.9 eV against a measured 8.9 (Afanas'ev and Stesmans, 2000), and MgO's barriers on GaN are 2.3 eV for holes and 0.1 for electrons, against a measured 1.2 and 2.8 (Supardan and colleagues, 2019)."], "percent_of_stacks_with_a_gap": 100.0, "channel_gap_ev": 3.137, "values": {"electron_barrier_ev": 0.436, "hole_barrier_ev": 2.12, "insulator_gap_ev": 5.693, "density_g_cm3": 4.486, "optical_permittivity": 4.206}, "standard_errors_of_sampling": {"electron_barrier_ev": 0.096, "hole_barrier_ev": 0.09, "insulator_gap_ev": 0.095, "density_g_cm3": 0.042, "optical_permittivity": 0.038}, "partly_crystallised_but_counted_with_the_rest": {"stacks": "0 of 10", "cells_of_the_glass": "0 of 6"}, "definitions": "The barrier for holes is the channel's valence edge less the insulator's, and that for electrons is the insulator's conduction edge less the channel's. By our own rule, the glass's valence edge passes over one filled level for every 20 anions, which in oxides usually puts it 0.2 to 0.7 eV under the highest, and with nitrogen can put it further. Its conduction edge passes over up to as many empty levels that are spread over fewer than ten atoms.", "run_times": ["r²SCAN and HSE06 on the channel's crystal in our DFT code (8 atoms): 8 s on 16 vCPUs (Intel Xeon).", "melt, quench and vibrations of the glass with PET-MAD, 6 runs (98 atoms): 1,811 to 2,428 s each on 4 vCPUs (AMD EPYC).", "r²SCAN relaxation of the glass in our DFT code, 6 runs (98 atoms): 125 to 551 s each on 16 vCPUs (AMD EPYC, Intel Xeon).", "levels of the glass in our DFT code, once with HSE06 and twice with dielectric-dependent PBE0, 6 runs (98 atoms): 196 to 336 s each on 16 vCPUs (AMD EPYC, Intel Xeon).", "melt and quench of the insulator on the channel with PET-MAD, 10 runs (278 atoms): 1,213 to 1,682 s each on 16 vCPUs (AMD EPYC).", "r²SCAN relaxation of the stack in our DFT code, 10 runs (374 atoms): 257 to 513 s each on 16 vCPUs (Intel Xeon)."]}